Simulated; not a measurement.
{"formula": "ZnTi(BO3)2", "space_group": "P2_1/c", "property": "point defect", "of": {"defect": "Al on Zn's site"}, "method": {"name": "HSE06 supercell at one k-point, with the atoms held where r²SCAN left them after a search in PBEsol, and corrected for its size", "program": "VASP 6.6.1, with our DFT code for the band gap and the permittivities, and pydefect 0.10.1 for the correction"}, "notes": ["Charges from +1 to −1 were calculated, in a supercell of 120 atoms whose images lie 10.5 Å apart. There, at one mean-value k-point, away from Γ, VASP relaxed ten defect structures with PBEsol, and then, with r²SCAN, the best at each charge that the defect held. A relaxation stops, often at its first step in the second functional, once it is predicted to gain under 4 meV more in the first or 8 meV in the second, and that gain is counted. One that runs out of steps may have up to 50 meV left. The size correction (after Kumagai and Oba) uses a static permittivity of 17 to 26 by axis.", "The remaining notes are on the crystal's structure and ground state.", "In a wide-gap oxide of Ti, V, Nb, Ta, Mo or W, the gap in r²SCAN is typically 0 to 15% below the measured edge of absorption, by our tests."], "caution": "Some of these results are doubtful; see the notes after them.", "structure": {"cell": {"a": 4.433, "b": 5.65, "c": 8.614, "beta": 119.54}, "sites": [["Zn", "2a", 0, 0, 0], ["Ti", "2d", 0.5, 0, 0.5], ["B", "4e", 0.2483, 0.1294, 0.7472], ["O", "4e", 0.0642, 0.6735, 0.904], ["O", "4e", 0.2742, 0.1959, 0.9081], ["O", "4e", 0.4766, 0.5385, 0.7628]], "relaxed_in": "r²SCAN", "starting_structure": "a calculated one from the Open Quantum Materials Database"}, "values": {"stable_charges": null, "transition_levels": null}, "ground_state": {"method": "r²SCAN", "program": "our DFT code", "energy_above_hull_meV_per_atom": 72, "magnetic_order": "none"}, "notes_on_the_results": {"notes": ["VASP then ran HSE06 on three of the defect's structures and on the perfect cell, with the atoms held. Those are the states that were stable in r²SCAN or might become so, and the hybrid hasn't tested any other charge. The valence-band top is the perfect cell's highest level, moved by r²SCAN's step from its k-point to the true top, and the gap of 4.4 eV is HSE06's by our DFT code.", "Its levels in HSE06 aren't settled, since not every run finished soundly.", "Counting from the valence-band top, the study from r²SCAN's energies, in the same gap, has (+1/0) at 3.37 eV. That study's energy at a charge of 0 isn't plain r²SCAN's, whose self-interaction tends to spread a carrier. The trapped electron's energy is taken from its orbital, as calculated in the same structure without that carrier.", "These further numbers aren't settled. By HSE06's own states, at +1 and 0, (+1/0) lies 1.01 eV below the conduction-band bottom."], "on_the_method": {"known_error": "Twenty donors' levels were 0.13 eV from measured ones on average, but the eight deeper than 0.1 eV were 0.3 off and the worst 1.2."}}, "run_times": {"this_property": ["Our DFT code, r²SCAN single point (20 atoms, 48 k-points): 5 s on 4 vCPUs (AMD EPYC).", "Our DFT code, HSE06 single point with band energies (20 atoms, 36 k-points, bands at 5 k-points): 2.6 min on 16 vCPUs (Intel Xeon).", "Our DFT code, r²SCAN single point with band energies (20 atoms, 96 k-points, bands at 4 k-points): 15 s on 4 vCPUs (Intel Xeon).", "Our DFT code, r²SCAN DFPT Γ-point phonons, permittivity and Born charges with their ground state (20 atoms, 48 k-points, further k-points of its own for the field's response): 46 s on 16 vCPUs (Intel Xeon).", "pydefect, finite-size charge corrections, 15 runs: 2 to 5 s each on 4 vCPUs (AMD EPYC), summing to 43 s.", "Its runs, timed or not, include those on the perfect crystal, and the semilocal search for the defect's structures."]}}